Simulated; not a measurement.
{"film": "amorphous InGaZnO₄ (cooled at 3 K/ps)", "defect": "one added H", "method": "Plane-wave PAW DFT in VASP 6.6.1, with the potentials In_d, Ga_d_GW, Zn, O and H, at 450 eV, in a periodic amorphous cell of about 72 metal atoms, made self-consistent at the one k-point (¼, ¼, ¼). Each run begins with a rough one in PBEsol, which in a charged cell gives a BRMIX warning, as it starts from neutral atoms. Every run is a single point at a structure that r²SCAN relaxed in our DFT code, in a cell that a learned potential had quenched. A defect's structure is a minimum from a search about one site. It needn't be the lowest there, nor its charge the stable one. The cell has one defect for about 100 O, and a uniform background cancels any charge. Its O are matched to the perfect film's by the least movement, which also names any vacant site, and a distance from the defect is from the nearest of that site and its H. r²SCAN and LAK are meta-GGAs, and HSE06 is a screened hybrid. A quadrupole coupling, as NMR sees it, is C_Q = eQV_zz/h, where V_zz is the largest principal value in size of the electric field gradient at the nucleus, with the atoms at rest and no spin. η is that tensor's asymmetry, from 0 to 1, and near 1 the sign of C_Q means little. Q is 2.85783 for ²H, −25.58 for ¹⁷O, 772 for ¹¹⁵In, 107 for ⁷¹Ga and 122 for ⁶⁷Zn, in mb (Pyykkö, Mol. Phys. 116, 1328, 2018), the last good to 8%. The cores are frozen, so their polarisation is left out. The atoms described are any H, any hydroxyl's O, the nearest metal to any H on metal and, where electrons are trapped, the nearby metal or pair of metals whose spheres gain most s electrons in r²SCAN. Beside an H, those must also match the metals that hold the electrons in our DFT code. If that leaves no O or no metal, the most changed one is added, which is that within 4 Å whose 1s level the defect moves most, up or down. In, Ga and Zn count as bonded to O within 2.65, 2.35 and 2.5 Å, and to H within 2.45, 2.2 and 2.25, and H to O within 1.3.", "film's_making": "The film is modelled by 8 cubic, periodic and stoichiometric cells of 168 atoms, with no surface and no hydrogen of their own. A learned potential cooled each from a melt, at 3 K/ps from 1,900 to 700 K, at no pressure. r²SCAN relaxed the cells to zero pressure, though a cube keeps a shear stress of about 1 GPa, and aged them: it put a vacancy (neutral, and +2) or a proton at each O, or a hydride beside each metal atom, relaxed, undid that and relaxed again, and kept any form that was over 0.04 eV lower with no O–O or metal–metal bond. A wider search can still find lower ones. A sputtered or ALD film isn't made so, and its structure may differ.", "known_errors": "Against PySCF's r²SCAN with all electrons in 11 small molecules, the gradients at In, Ga and Zn were on average 10 to 12% too small with the usual potentials, and 2 to 4% with semicore ones, which free the next s and p shells. With either they were about 4% too small at O, and 3% too large at H. In four cells of amorphous InGaZnO₄, semicore potentials raised In's by 10%, Ga's by 9% and Zn's by 4%. No value here is corrected for that. In five defects' cells with the usual potentials, a cutoff of 600 eV or four k-points moved an element's in r²SCAN by under 1% on average. No larger cell was tried, and no second code has repeated a film.", "lab_check": "Against seven measured couplings of Zn, Ga and O in crystalline oxides and hydroxides, r²SCAN's median miss was 20%, which misses our bar of 15%, LAK's 20% and HSE06's 18%. r²SCAN's were 20 to 26% too small at three Ga, 43% at the one Zn, and up to 17% too large at three O. With semicore potentials, which we tried afterwards, its median miss was 18%. We found none at In or H, or in a film.", "series": "Quadrupole couplings: added H atoms in amorphous InGaZnO₄ (cooled at 3 K/ps)", "cell": {"name": "cell 1, site 100", "atoms_with_no_defect": "In24 Ga24 Zn24 O96", "side_Å": 12.86, "film's_density_g/cm³": 5.88}, "charge": "−1", "hydrogen_is": "H on metal", "atoms_within_4_Å_of_the_defect_or_described_below,_by_their_numbers_in_this_cell,_xyz_in_Å": "H 168: 0.00 0.00 0.00; Ga 46: 0.42 0.38 -1.47; Zn 58: -0.58 0.73 1.78; O 84: 0.02 -1.29 2.04; Zn 68: -2.27 -0.63 -0.59; O 139: -0.96 -1.00 -2.07; O 99: -2.30 0.27 1.15; O 130: 1.86 1.56 -0.89; O 148: 2.43 -1.00 0.63; O 125: 0.23 2.45 1.46; O 100: -0.44 1.89 -2.26; Ga 31: -0.94 -2.66 1.23; Zn 48: 2.90 0.89 0.60; Ga 47: 1.18 3.06 -0.12; O 121: 1.33 0.06 -3.11; Ga 35: 1.88 -1.67 2.30; O 96: -2.33 -2.50 0.05; O 72: 0.38 -3.50 0.09; In 17: -0.24 -3.12 -1.93; O 81: -2.49 3.08 -0.25", "about_this_form": ["This form came from a search for H on metal, which usually isn't the lowest at this charge: in r²SCAN a hydroxyl beside a metal–metal bond is often lower."], "nuclei": [{"nucleus": "²H of atom 168", "is": "an H on metal", "neighbours_(and_how_many_O_each_metal_has)": "Ga at 1.58 Å (4 O), Zn at 2.01 Å (4 O); nearest O at 2.41 and 2.49 Å", "C_Q_MHz": {"r²SCAN": 0.078, "LAK": 0.081, "HSE06": 0.079}, "η": {"r²SCAN": 0.12, "LAK": 0.12, "HSE06": 0.12}}, {"nucleus": "¹⁷O of atom 130", "is": "the most changed O within 4 Å", "neighbours_(and_how_many_O_each_metal_has)": "Ga at 1.81 Å (4 O), Zn at 1.93 Å (4 O), Ga at 1.95 Å (4 O)", "from_the_defect_Å": 2.59, "in_the_perfect_film": "Ga at 1.81 Å (4 O), Ga at 1.82 Å (4 O), Zn at 1.95 Å (4 O)", "moved_from_there_Å": 0.4, "in_the_perfect_film_in_r²SCAN": {"C_Q_MHz": 4.75, "η": 0.78}, "C_Q_MHz": {"r²SCAN": 3.54, "LAK": 3.31, "HSE06": 3.67}, "η": {"r²SCAN": 0.81, "LAK": 0.87, "HSE06": 0.8}}, {"nucleus": "⁷¹Ga of atom 46", "is": "the nearest metal to an H on metal", "neighbours": "O at 1.90, 1.91, 1.95 and 2.04 Å; H at 1.58 Å; nearest metal Ga at 2.81 Å", "from_the_defect_Å": 1.58, "in_the_perfect_film": "O at 1.80, 1.81, 1.86 and 1.89 Å; nearest metal Ga at 2.78 Å", "moved_from_there_Å": 0.14, "in_the_perfect_film_in_r²SCAN": {"C_Q_MHz": -26.0, "η": 0.56}, "C_Q_MHz": {"r²SCAN": -26.9, "LAK": -27.2, "HSE06": -27.9}, "η": {"r²SCAN": 0.94, "LAK": 0.92, "HSE06": 0.92}}], "other_atoms_within_4_Å": {"columns": "the atom (and its neighbours), its distance from the defect in Å, C_Q in MHz in the perfect film in r²SCAN, the same here in r²SCAN, LAK and HSE06, and η here in r²SCAN", "rows": ["Zn 58 (4 O and 1 H, was 4 O) 2.01 24.2 -23.6 -23.8 -24.4 0.65", "O 84 (Ga2Zn2) 2.41 4.86 5.07 4.95 5.15 0.61", "Zn 68 (4 O) 2.43 -14.1 21.5 22.0 21.8 0.40", "O 139 (In2GaZn, was InGaZn) 2.49 4.69 1.70 1.61 1.83 0.64", "O 99 (InZn2) 2.58 3.48 2.87 2.59 3.03 0.38", "O 148 (Ga2Zn) 2.70 4.40 4.82 4.57 4.91 0.52", "O 125 (InGaZn2) 2.86 -2.90 -2.64 -2.60 -2.64 0.53", "O 100 (Ga3) 2.98 5.34 5.39 5.12 5.60 0.58", "Ga 31 (4 O) 3.08 19.0 18.4 18.6 19.5 0.51", "Zn 48 (4 O) 3.09 -20.1 22.9 23.2 23.1 0.40", "Ga 47 (4 O) 3.28 22.6 -24.2 -24.1 -25.2 0.95", "O 121 (Ga3) 3.38 4.79 5.50 5.26 5.67 0.67", "Ga 35 (4 O) 3.41 13.9 -14.0 -14.0 -14.7 0.71", "O 96 (GaZn2) 3.41 -4.33 -3.93 -3.74 -4.07 0.66", "O 72 (In3Ga) 3.52 2.82 3.11 2.93 3.23 0.31", "In 17 (5 O) 3.68 -201 -275 -272 -292 0.07", "O 81 (In2Ga) 3.97 -5.05 -5.11 -4.77 -5.35 0.70"]}, "run_times": ["r²SCAN ground state, with core levels and field gradients, in VASP, 2 runs (168 to 169 atoms): 471 to 721 s each on 16 vCPUs (Intel Xeon).", "LAK ground state, with core levels and field gradients, in VASP (169 atoms): 1,228 s on 16 vCPUs (Intel Xeon).", "HSE06 ground state, with core levels and field gradients, in VASP (169 atoms): 3,457 s on 16 vCPUs (AMD EPYC)."]}